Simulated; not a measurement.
{"formula": "MnSe2", "space_group": "R-3m", "property": "one free layer's structure and bands, and the energy to peel it off the crystal", "method": {"name": "r²SCAN+rVV10", "program": "dft", "known_error": "Layers with moments or a Hubbard U are all but untested against measurement, and in our tests of r²SCAN+rVV10 on others its exfoliation energies lay within the wide scatter of measurements for three crystals and 35% under the one measurement for a fourth, and of gapless layers only graphene has been compared, whose work function it put 0.3 eV too low."}, "notes": ["The layer's values leave out spin–orbit coupling.", "The free layer keeps the order of spins that it has within the crystal, and no other was tried.", "r²SCAN can give a metal moments that the real one lacks, so the layer's may be false, and so may the bands that it has with them.", "The shortest contact between the crystal's layers is Se–Se.", "The layer was relaxed with about 14 Å of vacuum between its images, keeping its symmetry, and wasn't tested for distortions or unstable vibrations. Its cell is converged to about 0.3% by its stress, with any steps made between relaxations in fixed cells.", "The space group and the ground state are the bulk crystal's, as are the sizes of the errors in the later notes, though their warnings about the method hold for the layer too.", "The remaining notes are on the crystal's structure and ground state.", "Without a U, r²SCAN+rVV10 can turn an insulating sulfide or selenide with moments into a metal, as r²SCAN did GaV₄S₈ in our tests, though most such metals had no gap in HSE06 either.", "r²SCAN+rVV10 can give a metal moments that are too large, or that the real one lacks, and can choose the wrong order.", "r²SCAN's large moments on Mn made several metals' volumes over 5% too large in our tests."], "caution": "Some of these results are doubtful; see the notes after them.", "values": {"exfoliation_energy_meV_per_Å2": 19.7, "exfoliation_energy_meV_per_atom": 71, "exfoliation_energy_from_a_better_stacking_meV_per_Å2": 21.1, "layer_band_gap_eV": 0.0, "layer_gap_of_one_spin_eV": 0.52, "layer_work_function_eV": 5.22, "layer_magnetic_order": "ferromagnetic", "layer_net_moment_μB_per_formula_unit": 3.0, "layer_thickness_between_outermost_nuclei_Å": 2.8, "layer_strain_when_freed_percent": -0.2, "layer_spacing_in_the_crystal_Å": 5.94, "shortest_contact_between_layers_Å": 3.74}, "structure": {"free_layer": {"layer_group_in_its_standard_setting": "p-3m1", "cell": {"a": 3.533, "b": 3.533, "gamma": 120.0}, "columns": ["element", "x", "y", "height_Å", "moment_within_its_sphere_μB"], "atoms": [["Mn", 0.0, 0.0, 0.0, 3.22], ["Se", 0.3333, 0.6667, -1.4, -0.14], ["Se", 0.6667, 0.3333, 1.4, -0.14]], "relaxed_in": "r²SCAN+rVV10"}, "bulk_crystal": {"cell": {"a": 3.542, "c": 17.813}, "sites": [["Mn", "3a", 0, 0, 0], ["Se", "6c", 0, 0, 0.2546]], "relaxed_in": "r²SCAN+rVV10", "starting_structure": "a calculated one from the Open Quantum Materials Database"}}, "ground_state": {"method": "r²SCAN+rVV10", "program": "dft", "energy_above_hull_meV_per_atom": 6, "magnetic_order": "ferromagnetic"}, "notes_on_the_results": {"notes": ["By an estimate from runs of rigid layers, the crystal would gain 1.4 meV/Å² by sliding its layers to another stacking.", "The layer's bands touch or nearly do, so in this method any gap is under 0.05 eV.", "Those are one spin's bands, and the other spin has a gap.", "The remaining notes are on the crystal's structure and ground state.", "The crystal's relaxation began in space group C2/m with 3 atoms in the primitive cell, and ended within 0.03 Å of the higher symmetry of space group R-3m.", "The crystal lies 6 meV per atom above another structure of this formula, one built by analogy with a form of VSe₂, in space group P-3m1."]}, "run_times": {"this_property": ["r²SCAN+rVV10 single point, 5 runs (3 atoms, 2,816 k-points, spin-polarised): 22 to 64 s each on 16 vCPUs (Intel Xeon), summing to 3.3 min.", "r²SCAN+rVV10 single point, 2 runs (3 atoms, 256 k-points, spin-polarised, cell with vacuum): 21 to 25 s each on 4 vCPUs (Intel Xeon).", "r²SCAN+rVV10 relaxation in a fixed cell, 3 runs (3 atoms, 256 k-points, spin-polarised, cell with vacuum, 3 steps): 5 to 12 s each on 16 vCPUs, summing to 25 s.", "r²SCAN+rVV10 single point with band energies, 2 runs (3 atoms, 256 k-points, spin-polarised, cell with vacuum): 16 s (bands at 169 k-points) and 34 s (bands at 438 k-points) on 16 vCPUs (Intel Xeon).", "r²SCAN+rVV10 single point with band energies, 3 runs (3 atoms, 256 k-points, spin-polarised, cell with vacuum): from 10 s (bands at 17 k-points) to 34 s (bands at 23 k-points) on 4 vCPUs (Intel Xeon), summing to 59 s.", "Together these used 80 vCPU-minutes."]}}